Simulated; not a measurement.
{"material": "KNbO₃/LaAl₀.₂₅Sc₀.₇₅O₃ on LaAl₀.₂₅Sc₀.₇₅O₃(001)", "family": "junctions of perovskite oxides", "design": {"substrate": "LaAl0.25Sc0.75O3", "face": "001", "first": "KNbO3", "second": "LaAl0.25Sc0.75O3"}, "junction": "KNbO₃/LaAl₀.₂₅Sc₀.₇₅O₃ on LaAl₀.₂₅Sc₀.₇₅O₃(001)", "structure": "perovskite", "substrate": "LaAl₀.₂₅Sc₀.₇₅O₃", "face": "(001)", "method": {"program": "dft", "version": "0.2.0 for most permittivities and relaxations of superlattices", "settings": "PAW at 520 eV. Each layer is relaxed in r²SCAN as a strained bulk crystal. Its band edges are those of a dielectric-dependent hybrid, which is PBE0 with its share of exact exchange set once to the inverse of the layer's electronic permittivity in r²SCAN. r²SCAN adds the shifts from a finer k-mesh and from spin–orbit coupling. The potentials at the atoms of an r²SCAN superlattice line up the two layers, whose middles are held while the interfaces relax, and the barriers are the mean of its two interfaces'."}, "check_against_measurements": {"summary": "The barrier for holes was compared with five measured junctions (Schafranek et al., 2011; Treske et al., 2015; Baniecki et al., 2017; Kim et al., 2019; Hoffmann et al., 2026), which are too few for a verdict. Two of the five are photoemission values that their authors think 0.3 and 0.4 eV too small, and two more junctions were left out since laboratories disagree. Its mean error was 0.58 eV in a value, more than the measured values' mean size of 0.34 eV, and 0.43 eV in a change between two junctions, which beats predicting no change (0.73 eV) only through one of the five. Two barriers calculated as 1.1 eV were measured as 0.16 and 0.30 eV, and one calculated as −0.54 eV as 0.15 eV. HSE06, which hadn't been chosen beforehand, did better on the same five, with 0.37 eV in a value and 0.16 eV in a change. The barrier for electrons did worse than predicting no change, with a mean error of 1.2 eV on six junctions, whose values were derived from valence offsets and gaps, or from tunnelling fits that their authors call underestimates (Kim et al., 2017 and 2019; Cho et al., 2021). Alloys and the gaps are unchecked.", "properties": {"barrier for holes": {"bar": "missed, with too few cases, an error in a change of 0.43 eV, against a bar of 0.35 and 0.73 for predicting no change, and an error in a value of 0.58 eV, against a bar of 0.17", "least_change_taken_as_resolved": "0.75 eV"}}, "failed": {"barrier for electrons": "an error in a change of 0.83 eV, against a bar of 0.13 and 0.27 for predicting no change"}}, "warnings": "An alloy is one small ordered cell, the interfaces are undoped, and the atoms don't vibrate. Whether a layer could be grown, or would relax its strain, separate or take another structure, is untested. Each bulk layer keeps a centre of inversion, so a ferroelectric is calculated unpolarised. The superlattice's free planes can polarise. In five junctions with a titanate, barring their moves in the plane changed the r²SCAN line-up by up to 0.05 eV. Relaxed in the DFT code's r²SCAN, eleven alloys' lattice constants lay from 0.1% below to 0.8% above the interpolated ones, so an alloy's strains can be out by that much. Two B cations in equal amounts are in rock-salt order, whose gap may be far from a random alloy's. The layers share an AO plane at one interface and a BO₂ plane at the other, and the barriers are the mean of the two. Those planes leave no charge even where the cations' valences differ, so any electron gas is left out.", "definitions": "The barrier for electrons is the second layer's conduction edge less the first's, and that for holes is the first's valence edge less the second's. Of the four methods, the last is the result, and the only one that the check against measurements speaks of. The substrate only sets the lattice in the plane. Strain is positive under tension, against a lattice that in an alloy is interpolated linearly between calculated ones.", "barriers_from_the_first_layer_into_the_second_eV": {"r²SCAN": {"electrons": 2.735, "holes": -0.147}, "HSE06": {"electrons": 3.161, "holes": -0.136}, "dielectric-dependent hybrid": {"electrons": 3.224, "holes": 0.112}, "that hybrid with spin–orbit coupling": {"electrons": 3.271, "holes": 0.11}}, "calculated_alignment": "straddling (type I)", "layers": [{"material": "KNbO₃", "is_an_ordered_model_of_an_alloy": false, "strains_along_the_cell_vectors_in_the_plane_percent": [-0.21, -0.21], "principal_strains_in_the_plane_percent": [-0.21, -0.21], "strain_along_the_growth_percent": 0.08, "mean_bonds_A": {"Nb–O": 1.996}, "mean_B_O_B_angles_degrees": {"in the plane": 180.0, "across the plane": 180.0}, "electronic_permittivity_r2scan": 5.72, "share_of_exact_exchange": 0.175, "orbitals_of_the_edges_r2scan": {"valence": {"O 2p": 1.0}, "conduction": {"Nb 4d": 1.0}}, "gap_eV": {"r²SCAN": 1.953, "HSE06": 2.835, "dielectric-dependent hybrid": 2.949, "that hybrid with spin–orbit coupling": 2.904}, "structure_before_relaxing_A": {"symbols": ["O", "O", "O", "O", "O", "O", "O", "O", "O", "O", "O", "O", "Nb", "Nb", "Nb", "Nb", "K", "K", "K", "K"], "cell": [[5.64, 0.0, 0.0], [0.0, 5.64, 0.0], [0.0, 0.0, 8.002198]], "positions": [[1.269, 1.551, -0.200083], [4.089, 1.269, 0.200083], [1.551, 4.371, -0.200083], [4.371, 4.089, 0.200083], [0.28196, 0.0, 2.00055], [2.53804, 2.82, 2.00055], [1.269, 1.551, 4.201182], [4.089, 1.269, 3.801016], [1.551, 4.371, 4.201182], [4.371, 4.089, 3.801016], [-0.28196, 0.0, 6.001649], [3.10196, 2.82, 6.001649], [0.0, 0.0, 0.0], [2.82, 2.82, 0.0], [0.0, 0.0, 4.001099], [2.82, 2.82, 4.001099], [2.82, 0.0, 2.00055], [0.0, 2.82, 2.00055], [2.82, 0.0, 6.001649], [0.0, 2.82, 6.001649]]}, "structure_after_relaxing_A": {"symbols": ["O", "O", "O", "O", "O", "O", "O", "O", "O", "O", "O", "O", "Nb", "Nb", "Nb", "Nb", "K", "K", "K", "K"], "cell": [[5.64, 0.0, 0.0], [0.0, 5.64, 0.0], [0.0, 0.0, 7.998754]], "positions": [[1.409969, 1.41003, 7.998676], [4.229969, 1.40997, 7.7e-05], [1.410031, 4.23003, 7.998676], [4.230031, 4.22997, 7.7e-05], [9.4e-05, -2.6e-05, 1.999688], [2.819906, 2.819974, 1.999688], [1.409969, 1.41003, 3.999454], [4.229969, 1.40997, 3.999299], [1.410031, 4.23003, 3.999454], [4.230031, 4.22997, 3.999299], [5.639906, 2.6e-05, 5.999065], [2.820094, 2.820026, 5.999065], [0.0, 0.0, 0.0], [2.82, 2.82, 0.0], [0.0, 0.0, 3.999377], [2.82, 2.82, 3.999377], [2.820018, -1.6e-05, 1.999688], [-1.8e-05, 2.819984, 1.999688], [2.819982, 1.6e-05, 5.999065], [1.8e-05, 2.820016, 5.999065]]}}, {"material": "LaAl₀.₂₅Sc₀.₇₅O₃", "is_an_ordered_model_of_an_alloy": true, "strains_along_the_cell_vectors_in_the_plane_percent": [0.0, 0.0], "principal_strains_in_the_plane_percent": [0.0, 0.0], "strain_along_the_growth_percent": 0.23, "mean_bonds_A": {"Al–O": 1.954, "Sc–O": 2.088}, "mean_B_O_B_angles_degrees": {"in the plane": 152.9, "across the plane": 152.3}, "electronic_permittivity_r2scan": 4.59, "share_of_exact_exchange": 0.218, "orbitals_of_the_edges_r2scan": {"valence": {"O 2p": 0.973, "La 5p": 0.009, "La 5d": 0.009}, "conduction": {"O 2p": 0.034, "Sc 3d": 0.549, "La 5d": 0.137, "La 4f": 0.278}}, "gap_eV": {"r²SCAN": 4.541, "HSE06": 5.86, "dielectric-dependent hybrid": 6.285, "that hybrid with spin–orbit coupling": 6.285}, "structure_before_relaxing_A": {"symbols": ["O", "O", "O", "O", "O", "O", "O", "O", "O", "O", "O", "O", "Al", "Sc", "Sc", "Sc", "La", "La", "La", "La"], "cell": [[5.64, 0.0, 0.0], [0.0, 5.64, 0.0], [0.0, 0.0, 7.977]], "positions": [[1.269, 1.551, -0.199404], [4.089, 1.269, 0.199404], [1.551, 4.371, -0.199404], [4.371, 4.089, 0.199404], [0.28203, 0.0, 1.99425], [2.53797, 2.82, 1.99425], [1.269, 1.551, 4.187904], [4.089, 1.269, 3.789096], [1.551, 4.371, 4.187904], [4.371, 4.089, 3.789096], [-0.28203, 0.0, 5.98275], [3.10203, 2.82, 5.98275], [0.0, 0.0, 0.0], [2.82, 2.82, 0.0], [0.0, 0.0, 3.9885], [2.82, 2.82, 3.9885], [2.82, 0.0, 1.99425], [0.0, 2.82, 1.99425], [2.82, 0.0, 5.98275], [0.0, 2.82, 5.98275]]}, "structure_after_relaxing_A": {"symbols": ["O", "O", "O", "O", "O", "O", "O", "O", "O", "O", "O", "O", "Al", "Sc", "Sc", "Sc", "La", "La", "La", "La"], "cell": [[5.64, 0.0, 0.0], [0.0, 5.64, 0.0], [0.018824, 0.005232, 7.995692]], "positions": [[1.213086, 1.517707, 7.656322], [4.145431, 1.196896, 0.34441], [1.513392, 4.448336, 7.651282], [4.445738, 4.127525, 0.33937], [0.472968, 0.108591, 1.899562], [2.336856, 2.951239, 1.987768], [1.129073, 1.701885, 4.362099], [3.953191, 1.118652, 3.612327], [1.705633, 4.526579, 4.383365], [4.529751, 3.943347, 3.633592], [5.185856, -0.103359, 6.096129], [3.321968, 2.693993, 6.007923], [0.0, 0.0, -0.0], [2.82, 2.82, -0.0], [0.009412, 0.002616, 3.997846], [2.829412, 2.822616, 3.997846], [2.864628, -0.172461, 1.95021], [-0.032105, 2.62513, 1.949117], [2.794196, 0.177693, 6.045481], [0.050929, 3.020101, 6.046574]]}}], "superlattice": {"thicknesses_A": {"KNbO₃": 22.0, "LaAl₀.₂₅Sc₀.₇₅O₃": 26.0}, "atoms_held": [1, 3, 6, 8, 11, 14, 17, 20, 23, 26, 29, 31, 34, 36, 39, 42, 45, 48, 51, 53, 56, 59, 63, 66, 70, 73, 76, 79, 82, 85, 89, 92, 95, 98, 102, 105, 108, 111, 115, 118], "structure_before_relaxing_A": {"symbols": ["O", "O", "O", "O", "O", "O", "O", "O", "O", "O", "O", "O", "O", "O", "O", "O", "O", "O", "O", "O", "O", "O", "O", "O", "O", "O", "O", "O", "O", "O", "O", "O", "O", "Nb", "Nb", "Nb", "Nb", "Nb", "Nb", "Nb", "Nb", "Nb", "Nb", "Nb", "K", "K", "K", "K", "K", "K", "K", "K", "K", "K", "K", "O", "O", "O", "O", "O", "O", "O", "O", "O", "O", "O", "O", "O", "O", "O", "O", "O", "O", "O", "O", "O", "O", "O", "O", "O", "O", "O", "O", "O", "O", "O", "O", "O", "O", "O", "O", "O", "O", "O", "Al", "Al", "Al", "Sc", "Sc", "Sc", "Sc", "Sc", "Sc", "Sc", "Sc", "Sc", "Sc", "La", "La", "La", "La", "La", "La", "La", "La", "La", "La", "La", "La", "La"], "cell": [[5.64, 0.0, 0.0], [0.0, 5.64, 0.0], [0.061178, 0.017004, 47.982572]], "positions": [[1.471147, 1.427034, 47.982495], [1.409969, 1.41003, 7.998676], [1.409969, 1.41003, 15.99743], [4.229969, 1.40997, 7.998831], [4.229969, 1.40997, 15.997585], [1.471209, 4.247034, 47.982495], [1.410031, 4.23003, 7.998676], [1.410031, 4.23003, 15.99743], [4.230031, 4.22997, 7.998831], [4.230031, 4.22997, 15.997585], [5.640094, 5.639974, 1.999688], [5.640094, 5.639974, 9.998442], [5.640094, 5.639974, 17.997196], [2.819906, 2.819974, 1.999688], [2.819906, 2.819974, 9.998442], [2.819906, 2.819974, 17.997196], [1.409969, 1.41003, 3.999454], [1.409969, 1.41003, 11.998208], [1.409969, 1.41003, 19.996962], [4.229969, 1.40997, 3.999299], [4.229969, 1.40997, 11.998053], [4.229969, 1.40997, 19.996807], [1.410031, 4.23003, 3.999454], [1.410031, 4.23003, 11.998208], [1.410031, 4.23003, 19.996962], [4.230031, 4.22997, 3.999299], [4.230031, 4.22997, 11.998053], [4.230031, 4.22997, 19.996807], [5.639906, 5.640026, 5.999065], [5.639906, 5.640026, 13.997819], [2.820094, 2.820026, 5.999065], [2.820094, 2.820026, 13.997819], [2.820094, 2.820026, 21.996573], [-0.0, 0.0, 0.0], [5.64, 5.64, 7.998754], [5.64, 5.64, 15.997508], [2.82, 2.82, 7.998754], [2.82, 2.82, 15.997508], [5.64, 5.64, 3.999377], [5.64, 5.64, 11.998131], [5.64, 5.64, 19.996885], [2.82, 2.82, 3.999377], [2.82, 2.82, 11.998131], [2.82, 2.82, 19.996885], [2.820018, 5.639984, 1.999688], [2.820018, 5.639984, 9.998442], [2.820018, 5.639984, 17.997196], [5.639982, 2.819984, 1.999688], [5.639982, 2.819984, 9.998442], [5.639982, 2.819984, 17.997196], [2.819982, 5.640016, 5.999065], [2.819982, 5.640016, 13.997819], [5.640018, 2.820016, 5.999065], [5.640018, 2.820016, 13.997819], [5.640018, 2.820016, 21.996573], [1.198968, 1.513783, 23.656127], [1.217792, 1.519015, 31.651819], [1.236616, 1.524247, 39.647511], [4.150137, 1.198204, 24.339907], [4.168961, 1.203436, 32.335599], [4.187785, 1.208668, 40.331291], [4.145431, 1.196896, 0.34441], [1.499274, 4.444412, 23.651087], [1.518098, 4.449644, 31.646779], [1.536922, 4.454876, 39.642471], [4.450444, 4.128833, 24.334867], [4.469268, 4.134065, 32.330559], [4.488092, 4.139297, 40.326251], [4.445738, 4.127525, 0.33937], [0.477674, 0.109899, 25.895059], [0.496498, 0.115131, 33.890751], [0.515322, 0.120363, 41.886443], [2.341562, 2.952547, 25.983265], [2.360386, 2.957779, 33.978957], [2.37921, 2.963011, 41.974649], [1.133779, 1.703193, 28.357596], [1.152603, 1.708425, 36.353288], [1.171427, 1.713657, 44.34898], [3.957897, 1.11996, 27.607824], [3.976721, 1.125192, 35.603516], [3.995545, 1.130424, 43.599208], [1.710339, 4.527887, 28.378862], [1.729163, 4.533119, 36.374554], [1.747987, 4.538351, 44.370246], [4.534457, 3.944655, 27.629089], [4.553281, 3.949887, 35.624781], [4.572105, 3.955119, 43.620473], [5.171738, 5.532717, 22.095934], [5.190562, 5.537949, 30.091626], [5.209386, 5.543181, 38.087318], [5.22821, 5.548413, 46.08301], [3.326674, 2.695301, 30.00342], [3.345498, 2.700533, 37.999112], [3.364322, 2.705765, 45.994804], [5.644706, 5.641308, 23.995497], [5.66353, 5.64654, 31.991189], [5.682354, 5.651772, 39.986881], [2.824706, 2.821308, 23.995497], [2.84353, 2.82654, 31.991189], [2.862354, 2.831772, 39.986881], [2.82, 2.82, 0.0], [5.654118, 5.643924, 27.993343], [5.672942, 5.649156, 35.989035], [5.691766, 5.654388, 43.984727], [2.834118, 2.823924, 27.993343], [2.852942, 2.829156, 35.989035], [2.871766, 2.834388, 43.984727], [2.869334, 5.468847, 25.945707], [2.888158, 5.474079, 33.941399], [2.906982, 5.479311, 41.937091], [5.612601, 2.626438, 25.944614], [5.631425, 2.63167, 33.940306], [5.650249, 2.636902, 41.935998], [2.780078, 0.173769, 22.045286], [2.798902, 0.179001, 30.040978], [2.817726, 0.184233, 38.03667], [2.83655, 0.189465, 46.032362], [0.055635, 3.021409, 30.042071], [0.074459, 3.026641, 38.037763], [0.093283, 3.031873, 46.033455]]}, "structure_after_relaxing_A": {"symbols": ["O", "O", "O", "O", "O", "O", "O", "O", "O", "O", "O", "O", "O", "O", "O", "O", "O", "O", "O", "O", "O", "O", "O", "O", "O", "O", "O", "O", "O", "O", "O", "O", "O", "Nb", "Nb", "Nb", "Nb", "Nb", "Nb", "Nb", "Nb", "Nb", "Nb", "Nb", "K", "K", "K", "K", "K", "K", "K", "K", "K", "K", "K", "O", "O", "O", "O", "O", "O", "O", "O", "O", "O", "O", "O", "O", "O", "O", "O", "O", "O", "O", "O", "O", "O", "O", "O", "O", "O", "O", "O", "O", "O", "O", "O", "O", "O", "O", "O", "O", "O", "O", "Al", "Al", "Al", "Sc", "Sc", "Sc", "Sc", "Sc", "Sc", "Sc", "Sc", "Sc", "Sc", "La", "La", "La", "La", "La", "La", "La", "La", "La", "La", "La", "La", "La"], "cell": [[5.64, 0.0, 0.0], [0.0, 5.64, 0.0], [0.061178, 0.017004, 47.982572]], "positions": [[1.321758, 1.493502, 47.577542], [1.409969, 1.41003, 7.998676], [1.369983, 1.412499, 15.99048], [4.229969, 1.40997, 7.998831], [4.188697, 1.410318, 16.021804], [1.528267, 4.404811, 47.564346], [1.410031, 4.23003, 7.998676], [1.372737, 4.221506, 15.984671], [4.230031, 4.22997, 7.998831], [4.185199, 4.22692, 16.022192], [5.78331, 5.656545, 1.979537], [5.640094, 5.639974, 9.998442], [5.68092, 5.617628, 18.005419], [2.710625, 2.854102, 2.091303], [2.819906, 2.819974, 9.998442], [2.74086, 2.805847, 18.008199], [1.4022, 1.427814, 4.063181], [1.409969, 1.41003, 11.998208], [1.457931, 1.320998, 20.139348], [4.240766, 1.431011, 3.979226], [4.229969, 1.40997, 11.998053], [4.218109, 1.360605, 19.918072], [1.407767, 4.267192, 4.063811], [1.410031, 4.23003, 11.998208], [1.451769, 4.238536, 20.165531], [4.246182, 4.270428, 3.980463], [4.230031, 4.22997, 11.998053], [4.232072, 4.208729, 19.965818], [5.62105, 5.650348, 6.007561], [5.639906, 5.640026, 13.997819], [2.83659, 2.837621, 6.029272], [2.820094, 2.820026, 13.997819], [2.99326, 2.683323, 21.899686], [-0.053606, 0.024076, 0.068234], [5.64, 5.64, 7.998754], [5.751944, 5.641116, 16.021007], [2.82, 2.82, 7.998754], [2.920538, 2.822298, 15.980565], [5.654558, 5.531338, 4.060751], [5.64, 5.64, 11.998131], [5.610484, 5.731191, 20.064088], [2.813344, 2.700538, 3.981946], [2.82, 2.82, 11.998131], [2.827519, 2.917491, 19.986418], [2.83634, 5.598044, 2.039571], [2.820018, 5.639984, 9.998442], [2.838677, 5.660738, 17.985511], [5.6173, 2.788529, 2.039605], [5.639982, 2.819984, 9.998442], [5.657741, 2.835591, 17.997213], [2.826146, 5.615592, 6.024317], [2.819982, 5.640016, 13.997819], [5.636862, 2.794106, 6.023912], [5.640018, 2.820016, 13.997819], [5.656912, 2.868253, 22.101011], [1.393253, 1.362135, 23.818451], [1.217792, 1.519015, 31.651819], [1.239749, 1.521283, 39.637228], [4.23587, 1.249151, 24.222936], [4.168961, 1.203436, 32.335599], [4.188365, 1.216615, 40.310768], [4.1478, 1.262819, 0.047716], [1.539099, 4.447362, 23.734859], [1.518098, 4.449644, 31.646779], [1.529439, 4.450444, 39.630831], [4.394962, 4.241879, 24.254076], [4.469268, 4.134065, 32.330559], [4.476885, 4.146839, 40.307335], [4.401913, 4.140796, 0.032677], [0.427618, 0.079603, 25.922265], [0.496498, 0.115131, 33.890751], [0.499904, 0.11464, 41.839307], [2.382332, 2.973733, 25.971336], [2.360386, 2.957779, 33.978957], [2.380086, 2.968086, 41.943387], [1.129925, 1.723201, 28.324945], [1.152603, 1.708425, 36.353288], [1.139692, 1.739029, 44.263216], [3.939989, 1.113097, 27.610079], [3.976721, 1.125192, 35.603516], [3.97249, 1.116054, 43.581916], [1.727107, 4.548526, 28.364757], [1.729163, 4.533119, 36.374554], [1.77728, 4.576038, 44.27573], [4.574805, 3.917428, 27.63113], [4.553281, 3.949887, 35.624781], [4.592664, 3.928297, 43.610955], [5.403044, 5.651375, 21.985318], [5.192844, 5.542304, 30.090155], [5.209386, 5.543181, 38.087318], [5.272622, 5.577388, 45.94573], [3.324634, 2.701893, 30.000272], [3.345498, 2.700533, 37.999112], [3.295246, 2.720485, 45.949397], [5.708576, 5.628688, 24.040709], [5.66353, 5.64654, 31.991189], [5.675506, 5.653751, 39.961289], [2.827849, 2.836829, 23.983836], [2.84353, 2.82654, 31.991189], [2.861965, 2.83343, 39.967613], [2.808159, 2.858031, 0.027568], [5.647151, 5.656364, 27.989947], [5.672942, 5.649156, 35.989035], [5.702052, 5.650769, 43.895511], [2.847379, 2.840558, 27.985757], [2.852942, 2.829156, 35.989035], [2.856366, 2.83908, 43.9449], [2.847432, 5.522135, 25.916467], [2.888158, 5.474079, 33.941399], [2.895599, 5.481951, 41.901289], [5.636855, 2.678601, 25.895256], [5.631425, 2.63167, 33.940306], [5.65324, 2.642823, 41.899139], [2.799166, 0.127901, 22.220739], [2.798768, 0.186922, 30.033982], [2.817726, 0.184233, 38.03667], [2.860127, 0.191643, 45.95684], [0.059945, 3.027557, 30.025346], [0.074459, 3.026641, 38.037763], [0.03364, 2.997849, 45.957874]]}}, "run_times": ["r²SCAN relaxation of a strained layer in the DFT code, 4 runs (20 atoms): 28 to 97 s each on 16 vCPUs (AMD EPYC, Intel Xeon).", "r²SCAN bands and permittivity of a strained layer in the DFT code, 2 runs (20 atoms): 49 to 208 s each on 16 vCPUs (AMD EPYC, Intel Xeon).", "r²SCAN, HSE06, dielectric-dependent hybrid and spin–orbit levels of a strained layer in the DFT code, 2 runs (20 atoms): 117 to 222 s each on 16 vCPUs (AMD EPYC, Intel Xeon).", "r²SCAN relaxation of the superlattice (120 atoms): 298 s on 16 vCPUs (Intel Xeon)."]}